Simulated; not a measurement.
{"formula": "CrTiO4", "space_group": "P2/c", "property": "band gap and magnetic moments under pressure", "method": {"name": "r²SCAN+U (U = 1 eV on Cr and 1.4 eV on Ti), from cells of slightly less and more volume with the shape and atoms relaxed, at 0 K", "program": "dft", "known_error": "In our tests of r²SCAN on nine mostly stiff crystals without moments, the gap's dE/d ln V was on average 1.0 eV from the measured one and its dE/dP 7 meV per GPa, though a soft crystal's error per GPa can be many times that, and those tests say nothing of a magnet's slopes."}, "notes": ["The remaining notes are on the crystal's structure and ground state.", "r²SCAN+U can choose the wrong magnetic order, or give one to a crystal that really has none."], "caution": "Some of these results are doubtful; see the notes after them.", "values": {"gap_slope_with_pressure_meV_per_GPa": 1.3, "gap_slope_with_log_volume_eV": -0.31, "least_direct_gap_slope_with_log_volume_eV": -1.72, "log_moment_slope_with_log_volume": 1.03, "hydrostatic_bulk_modulus_GPa": 240}, "structure": {"cell": {"a": 4.447, "b": 5.384, "c": 4.93, "beta": 91.93}, "sites": [["Cr", "2e", 0, 0.1534, 0.25], ["Ti", "2f", 0.5, 0.6695, 0.25], ["O", "4g", 0.2252, 0.1177, 0.9196], ["O", "4g", 0.2679, 0.3764, 0.4094]], "relaxed_in": "r²SCAN+U (U = 1 eV on Cr and 1.4 eV on Ti)", "starting_structure": "a calculated one from the Alexandria database"}, "ground_state": {"method": "r²SCAN+U", "program": "dft", "energy_above_hull_meV_per_atom": 67, "band_gap_eV": 0.2, "magnetic_order": "ferromagnetic"}, "notes_on_the_results": {"notes": ["With 1% less and more volume (steps of 0.01 in ln V), and the shape and atoms relaxed, in the same magnetic order, the pressure changes by +2.45 and −2.35 GPa, which is a bulk modulus of 240 GPa. Each 1% of volume changes a by 0.36%, b by 0.34% and c by 0.29%, and the angles too.", "The r²SCAN+U gap changes by +2 meV when squeezed and by −4 meV when stretched, so dE/d ln V is −0.31 eV and dE/dP is 1.3 meV per GPa.", "The least direct gap changes by +17 meV when squeezed and by −18 meV when stretched, so its dE/d ln V is −1.72 eV and its dE/dP is 7.2 meV per GPa.", "The integral of the spin density's size, which is 0.43 μB per atom, changes by −0.99% when squeezed and by +1.06% when stretched, so d ln m/d ln V is 1.03. The net moment doesn't change.", "A slope of under 1 eV in the volume is within the method's error, so even its sign is unsure.", "The remaining notes are on the crystal's structure and ground state.", "Another structure of this formula, one from Alexandria in space group P2_1/c, lies 17 meV per atom below the crystal.", "In our tests on oxides of tetravalent or pentavalent Cr, so narrow a gap in r²SCAN with a U was typically a quarter of HSE06's. So it may be several times too narrow, though the only one that we could set against measurement was too wide."]}, "run_times": {"this_property": ["r²SCAN+U relaxation in a fixed cell, 7 runs (12 atoms, 336 k-points, spin-polarised): from 10 s (1 step) to 90 s (6 steps) on 16 vCPUs, summing to 3.9 min.", "r²SCAN+U single point with band energies, 3 runs (12 atoms, 336 k-points, spin-polarised): from 23 s to 39 s (both of those: bands at 308 k-points) on 16 vCPUs (Intel Xeon), summing to 97 s.", "Together these used 88 vCPU-minutes."]}}